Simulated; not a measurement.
{"formula": "BiFe2ScO6", "space_group": "R3", "property": "effective masses", "method": {"name": "r²SCAN+U without spin–orbit coupling or phonons, as the bare bands' conductivity masses, averaged over each edge's carriers at 300 K", "program": "Our DFT code and BoltzTraP2 26.3.1"}, "notes": ["A carrier's mass is the harmonic mean over directions.", "The distance to the next band is the least at one k-point, among the states within 0.1 eV of the edge.", "A density-of-states mass is that of one band with both spins which would hold as many carriers.", "Spin–orbit coupling on its heavy atoms can change the masses markedly.", "The moments are held in their order, which a real crystal may have lost at 300 K. Another order, even of nearly the same energy, can halve or double a heavy mass.", "Values are capped at 50 mₑ. A heavier mass is only rough, and the interpolation's noise can make it far too light.", "These masses can depend strongly on the U, and with the same U two codes differed by a quarter in one of our tests. Real carriers in such a crystal may hop as small polarons, which are left out.", "Coordinates of k are in the reciprocal axes of the conventional cell.", "The remaining notes are on the crystal's structure and ground state.", "In our tests on oxides, the gap in r²SCAN with a U missed measured ones by 0.5 eV on average, and was about as often too wide as too narrow.", "r²SCAN+U can choose the wrong magnetic order, or give one to a crystal that really has none."], "caution": "Some of these results are doubtful; see the notes after them.", "values": {"electron_mass_mₑ": "over 50", "electron_masses_by_direction_mₑ": {"in the ab plane": "over 50", "along c": 41}, "electron_density_of_states_mass_mₑ": 29, "effective_density_of_conduction_states_at_300_K_per_cm3": 3.9e+21, "conduction_bottom_at": "zone-boundary point k = (0, 0, 1.5)", "distance_to_the_next_conduction_band_of_its_spin_eV": 0.04, "distance_to_the_conduction_bottom_of_the_other_spin_eV": 0.09, "hole_mass_mₑ": 2.5, "hole_masses_by_direction_mₑ": {"in the ab plane": 2.6, "along c": 2.2}, "hole_density_of_states_mass_mₑ": 2.3, "effective_density_of_valence_states_at_300_K_per_cm3": 8.8e+19, "valence_top_at": "zone-boundary point k = (0, 0, 1.5)", "distance_to_the_next_valence_band_of_its_spin_eV": 0.5, "distance_to_the_valence_top_of_the_other_spin_eV": 0.06}, "structure": {"cell": {"a": 5.388, "c": 13.927}, "sites": [["Bi", "3a", 0, 0, 0], ["Fe", "3a", 0, 0, 0.2227], ["Fe", "3a", 0, 0, 0.7259], ["Sc", "3a", 0, 0, 0.5132], ["O", "9b", 0.0439, 0.6947, 0.7911], ["O", "9b", 0.0958, 0.3546, 0.2891]], "relaxed_in": "r²SCAN+U (U = 2.5 eV on Fe)", "starting_structure": "a calculated one from the Alexandria database"}, "ground_state": {"method": "r²SCAN+U", "program": "our DFT code", "energy_above_hull_meV_per_atom": 56, "magnetic_order": "ferrimagnetic"}, "repeats": [{"of": "a calculation of effective masses", "report": ["Carrier masses, on the structure that our DFT code relaxed, by BoltzTraP2 on VASP's bands in r²SCAN+U without spin–orbit coupling, whose gap is 2.36 eV. They are averaged over the carriers in all of a band edge's valleys at 300 K, with one relaxation time. Below, k is in the reciprocal axes of the conventional cell.", "Electrons, whose edge lies at the zone-boundary point k = (0, 0, 1.5): 56 mₑ in the ab plane and 31.6 along c, with a harmonic mean of 44.5. Their density-of-states mass, that of one band with both spins which would hold as many carriers as all their valleys do, is 22.7 mₑ. At the edge's own wavevector, the next band of its spin lies 0.15 eV higher. Among the states within 0.1 eV of the edge, that vertical distance falls to about 0.04 eV. The other spin's edge lies about 0.10 eV higher.", "Holes, whose edge lies at the zone-boundary point k = (0, 0, 1.5): 2.70 mₑ in the ab plane and 2.17 along c, with a harmonic mean of 2.49. Their density-of-states mass, that of one band with both spins which would hold as many carriers as all their valleys do, is 2.35 mₑ. At the edge's own wavevector, the next band of its spin lies 1.01 eV lower. Among the states within 0.1 eV of the edge, that vertical distance falls to about 0.52 eV. The other spin's edge lies about 0.06 eV lower.", "A mass over 50 mₑ is only rough, and the interpolation's noise can make it far too light.", "Each run chooses its own uniform k-mesh, which here has 448 points, so part of any difference from another run may be the mesh's.", "These masses can depend strongly on the U, and with the same U two codes differed by a quarter in one of our tests. Real carriers in such a crystal may hop as small polarons, which are left out."], "run_times": {"this_calculation": ["Our DFT code, r²SCAN+U single point (10 atoms, 98 k-points, spin-polarised): 12 s on 4 vCPUs (AMD EPYC).", "BoltzTraP2, band interpolation and Boltzmann transport (10 atoms, 8 bands, 602 irreducible k-points): 17 s on 4 vCPUs (AMD EPYC)."]}}], "notes_on_the_results": {"notes": ["Electrons, whose edge lies at the zone-boundary point k = (0, 0, 1.5): 59 mₑ in the ab plane and 41.1 along c, with a harmonic mean of 52. Their density-of-states mass, that of one band with both spins which would hold as many carriers as all their valleys do, is 29.0 mₑ. At the edge's own wavevector, the next band of its spin lies 0.13 eV higher. Among the states within 0.1 eV of the edge, that vertical distance falls to about 0.04 eV. The other spin's edge lies about 0.09 eV higher.", "The remaining notes are on the crystal's structure and ground state.", "Its opposed Fe moments are equal, as in an antiferromagnet, and it counts as ferrimagnetic only because no symmetry relates their sites."], "on_the_method": {"known_error": "We have no test on magnets or on bands as narrow as its electrons', whose masses depend strongly on the functional and the U, and whose real carriers often hop as small polarons."}}, "run_times": {"this_property": ["Our DFT code, r²SCAN+U single point with band energies, 5 runs (10 atoms, 7×7×7 k-mesh, spin-polarised): from 14 s (bands at 78 k-points) to 38 s (bands at 320 k-points) on 16 vCPUs (AMD EPYC), summing to 2.2 min.", "Our DFT code, r²SCAN+U single point with band energies (10 atoms, 7×7×7 k-mesh, bands at 1 k-point, spin-polarised): 24 s on 4 vCPUs (AMD EPYC).", "BoltzTraP2, band interpolation and Boltzmann transport (10 atoms, 8 bands, 608 irreducible k-points): 13 s on 4 vCPUs (AMD EPYC).", "Together these used 37 vCPU-minutes."]}}